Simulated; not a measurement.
{"material": "Pnma Pt₃Ge₂(100) on Pm-3m LuPd(110)", "family": "joints between two conductors", "design": {"substrate": "LuPd", "film": "Pt3Ge2", "fit": 1}, "method": "One abrupt interface between two stoichiometric slabs in vacuum, at 0 K, with the film strained to the substrate. Indices are on the axes of each space group's standard setting. Each crystal was relaxed beforehand in r²SCAN+rVV10 in VASP. The learned potential PET-MAD ranked its faces and endings, and with D3 chose the arrangement, and but for magnetic metals and some other magnets set the film's thinning and inner displacements and each slab's far face, which DFT holds as they are. r²SCAN+rVV10 in our DFT code (PAW, 480 eV, dipole correction) relaxed up to 6 Å on each side of the interface, and the same atoms of each slab alone, for up to three pairs of endings. The values are those of the pair with the highest work of separation less the cost of its two cuts, which is the potential's less what the bare slabs gain in DFT.", "check_against_measurements": {"summary": "The works were compared with published values for 30 pairs. The 6 pairs of solid elements, whose values rest on estimated surface energies, were 0.27 J/m² off (root mean square), but the 24 of a metal on a carbide, nitride or boride, mostly measured as liquid drops and then raised by 28% (the median by which the solid metals' calculated surface energies exceed their liquids' measured surface tensions), were 1.3 J/m² too high on average, and their differences hardly beat predicting none (1.15 against 1.26 J/m²). The work functions of 41 faces, nearly all of elements, were 0.31 eV off, and 0.11 eV too low on average. Works between other compounds, and the distance, are unchecked. About a fifth of the library was added after this comparison: most of its magnets, ordered alloys and semimetals, every crystal of over 24 atoms, and those with Pr, Nd or a noble gas.", "properties": {"work of separation": {"bar": "missed, with an error in a change of 1.18 J/m², against a bar of 0.45 and 1.44 for predicting no change", "least_change_taken_as_resolved": "1.45 J/m²"}, "contact potential": {"bar": "missed, with an error in a change of 0.41 eV, against a bar of 0.30 and 0.82 for predicting no change", "least_change_taken_as_resolved": "0.45 eV"}}}, "known_limit": "Where our DFT code holds a lanthanide's 4f shell in the core, it uses pslibrary's PAW files with an added f projector. That projector was set by agreement with VASP, so a repeat in VASP isn't wholly independent.", "warnings": ["The 4f electrons of Lu are held in the core, as for a trivalent atom, by pslibrary's PAW files with an added f projector that was set by agreement with VASP.", "Only those faces of Pt₃Ge₂ that have small cells were tried, so it may have one of lower energy.", "Nothing tests how far the two crystals would react in time, or whether this interface could be grown. Other faces, endings or oxygen contents can give very different values."], "substrate": {"formula": "LuPd", "space_group": "Pm-3m", "lattice_lengths_A": [3.395, 3.395, 3.395], "face": "(110)", "cells_in_the_ending": 1, "outer_planes_before_relaxing": "LuPd, LuPd at 2.4 Å", "on_the_relaxed_bare_face": "each element's outermost atom lies at a depth of 0.0 Å for Lu and 0.2 Å for Pd", "bare_work_function_eV": 3.58}, "film": {"formula": "Pt3Ge2", "space_group": "Pnma", "lattice_lengths_A": [12.284, 7.568, 6.879], "face": "(100)", "cells_in_the_ending": 1, "outer_planes_before_relaxing": "Pt₄, Ge₄ at 1.1 Å, Pt₄ at 2.2 Å", "on_the_relaxed_bare_face": "each element's outermost atom lies at a depth of 0.0 Å for Pt and 0.8 Å for Ge", "note": "The lattice lengths are the unstrained crystal's, and the bare levels the strained film's.", "bare_work_function_eV": 5.21}, "fit": "2 cells of Pt₃Ge₂(100) on 6 of LuPd(110), with [001] along [001], in 97.8 Å² and 140 atoms; the film is strained by −1.3% and −4.8% in the plane and +4.5% along its normal", "values": {"work_of_separation_J_per_m2": 3.8, "shortest_distance_across_A": 2.68, "contact_potential_eV": 1.63}, "standard_errors": {}, "definitions": {"work_of_separation_J_per_m2": "The energy to part the interface into two relaxed slabs, with the film still strained.", "shortest_distance_across_A": "The shortest distance between an atom of the substrate and one of the film.", "contact_potential_eV": "The film's work function less the substrate's, on the bare faces that join."}, "search": ["the learned potential PET-MAD, with D3's dispersion, relaxed 32 placings of 2 pairs of endings, and has a work of separation of 3.88 J/m² for this one", "LuPd ends, before relaxing and in one cell of its face, in LuPd, LuPd at 2.4 Å", "Pt₃Ge₂ ends, before relaxing and in one cell of its face, in Pt₄, Ge₄ at 1.1 Å, Pt₄ at 2.2 Å"], "other_endings": ["in the same DFT with Pt₃Ge₂ ending in Pt₂, Ge₄ at 0.4 Å, Pt₂ at 0.8 Å, Pt₄ at 2.4 Å, which ranks 0.79 J/m² behind: contact potential +1.58 eV and work of separation 3.00 J/m², with a bare work function of 5.16 eV for Pt₃Ge₂ and Pt–Pd nearest across (its joined cell's furthest atom, of Pt, moved 0.92 Å)"], "bonding": "shortest distance across 2.68 Å (Pt–Pd, the film's atom first); contacts within 1.17 times their covalent radii and 0.7 Å of both atoms' shortest: Pt–Pd 8.2 per nm² at 2.68–2.78 Å, Pt–Lu 16.4 per nm² at 2.75–2.88 Å, Ge–Lu 4.1 per nm² at 3.15–3.49 Å", "structure": {"cell_A": [[6.791, 0.0, 0.0], [0.0, 14.406, 0.0], [0.0, 0.0, 36.0]], "symbols": "Lu Pd Lu Pd Lu Pd Lu Pd Lu Pd Lu Pd Lu Pd Lu Pd Lu Pd Lu Pd Lu Pd Lu Pd Lu Pd Lu Pd Lu Pd Lu Pd Lu Pd Lu Pd Lu Pd Lu Pd Lu Pd Lu Pd Lu Pd Lu Pd Lu Pd Lu Pd Lu Pd Lu Pd Lu Pd Lu Pd Pt Pt Ge Ge Ge Ge Pt Pt Pt Pt Pt Pt Ge Ge Ge Ge Pt Pt Pt Pt Pt Pt Ge Ge Ge Ge Pt Pt Pt Pt Pt Pt Ge Ge Ge Ge Pt Pt Pt Pt Pt Pt Ge Ge Ge Ge Pt Pt Pt Pt Pt Pt Ge Ge Ge Ge Pt Pt Pt Pt Pt Pt Ge Ge Ge Ge Pt Pt Pt Pt Pt Pt Ge Ge Ge Ge Pt Pt Pt Pt", "substrate_atoms": 60, "positions_from_the_learned_potential_A": [[6.79, 14.39, 6.56], [1.7, 2.39, 6.82], [6.79, 2.39, 9.04], [1.7, 14.4, 8.9], [0.0, 0.0, 11.39], [1.7, 2.4, 11.39], [0.0, 2.41, 13.71], [1.7, 0.01, 13.81], [6.79, 0.03, 16.4], [1.75, 2.5, 15.82], [6.79, 4.79, 6.56], [1.7, 7.19, 6.82], [6.79, 7.2, 9.04], [1.7, 4.79, 8.9], [0.0, 4.8, 11.39], [1.7, 7.2, 11.39], [0.0, 7.2, 13.77], [1.72, 4.83, 13.91], [0.01, 4.67, 16.34], [1.66, 7.21, 15.99], [6.79, 9.59, 6.56], [1.7, 11.99, 6.82], [6.79, 12.0, 9.04], [1.7, 9.6, 8.9], [0.0, 9.6, 11.39], [1.7, 12.0, 11.39], [0.0, 12.02, 13.73], [1.73, 9.59, 13.89], [0.01, 9.71, 16.29], [1.74, 11.91, 15.85], [3.39, 14.39, 6.56], [5.09, 2.39, 6.82], [3.39, 2.39, 9.04], [5.09, 14.4, 8.9], [3.4, 0.0, 11.39], [5.09, 2.4, 11.39], [3.4, 2.43, 13.69], [5.09, 0.01, 13.81], [3.39, 0.02, 16.39], [5.05, 2.51, 15.81], [3.39, 4.79, 6.56], [5.09, 7.19, 6.82], [3.39, 7.2, 9.04], [5.09, 4.79, 8.9], [3.4, 4.8, 11.39], [5.09, 7.2, 11.39], [3.4, 7.2, 13.83], [5.07, 4.84, 13.91], [3.39, 4.79, 16.57], [5.15, 7.21, 15.98], [3.39, 9.59, 6.56], [5.09, 11.99, 6.82], [3.39, 12.0, 9.04], [5.09, 9.6, 8.9], [3.4, 9.6, 11.39], [5.09, 12.0, 11.39], [3.4, 12.0, 13.72], [5.07, 9.59, 13.89], [3.39, 9.61, 16.54], [5.06, 11.91, 15.84], [1.4, 3.64, 29.44], [5.39, 3.64, 29.43], [3.39, 2.12, 29.22], [3.4, 5.16, 29.22], [6.79, 1.57, 29.0], [6.78, 12.91, 29.0], [1.99, 0.03, 28.83], [4.79, 0.04, 28.8], [1.73, 5.07, 27.09], [1.73, 2.21, 27.09], [5.06, 5.07, 27.05], [5.06, 2.21, 27.06], [1.71, 0.04, 26.02], [5.08, 0.04, 25.95], [0.02, 3.64, 25.86], [3.38, 3.64, 25.78], [0.03, 13.04, 24.72], [0.03, 1.44, 24.72], [3.36, 13.05, 24.69], [3.36, 1.44, 24.69], [0.23, 3.63, 23.13], [3.16, 3.65, 23.07], [5.09, 2.05, 22.77], [5.08, 5.21, 22.75], [1.69, 1.62, 22.62], [1.69, 12.86, 22.6], [6.55, 0.04, 22.3], [3.62, 0.04, 22.25], [6.75, 4.99, 20.75], [6.76, 2.24, 20.68], [3.41, 5.07, 20.62], [3.41, 2.28, 20.66], [6.78, 0.04, 19.57], [3.41, 0.04, 19.6], [1.68, 3.61, 19.35], [5.1, 3.61, 19.29], [1.7, 13.07, 18.28], [1.7, 1.42, 18.28], [5.08, 13.07, 18.26], [5.08, 1.42, 18.26], [1.4, 10.84, 29.44], [5.39, 10.84, 29.43], [3.39, 9.32, 29.22], [3.4, 12.36, 29.22], [6.79, 8.77, 29.0], [6.78, 5.71, 29.0], [1.99, 7.24, 28.83], [4.79, 7.24, 28.8], [1.73, 12.27, 27.09], [1.73, 9.41, 27.09], [5.06, 12.28, 27.05], [5.06, 9.41, 27.06], [1.71, 7.24, 26.02], [5.08, 7.24, 25.95], [0.02, 10.84, 25.86], [3.38, 10.84, 25.78], [0.03, 5.84, 24.72], [0.03, 8.65, 24.72], [3.36, 5.84, 24.69], [3.36, 8.64, 24.69], [0.23, 10.86, 23.12], [3.16, 10.84, 23.07], [5.08, 9.27, 22.75], [5.09, 12.43, 22.75], [1.72, 8.83, 22.61], [1.72, 5.65, 22.6], [6.56, 7.24, 22.34], [3.63, 7.24, 22.26], [6.76, 12.24, 20.67], [6.76, 9.5, 20.75], [3.41, 12.2, 20.66], [3.41, 9.41, 20.61], [0.0, 7.24, 19.83], [3.41, 7.24, 19.38], [1.68, 10.87, 19.32], [5.1, 10.87, 19.27], [1.5, 5.82, 18.37], [1.51, 8.64, 18.36], [5.3, 5.83, 18.35], [5.3, 8.65, 18.35]], "relaxed_positions_A": [[6.79, 14.39, 6.56], [1.7, 2.39, 6.82], [6.79, 2.39, 9.04], [1.7, 14.4, 8.9], [0.0, 0.0, 11.39], [1.7, 2.4, 11.39], [-0.0, 2.39, 13.73], [1.7, 0.01, 13.8], [6.8, 0.02, 16.4], [1.74, 2.55, 15.82], [6.79, 4.79, 6.56], [1.7, 7.19, 6.82], [6.79, 7.2, 9.04], [1.7, 4.79, 8.9], [0.0, 4.8, 11.39], [1.7, 7.2, 11.39], [-0.0, 7.21, 13.76], [1.71, 4.83, 13.87], [-0.0, 4.71, 16.3], [1.65, 7.22, 15.95], [6.79, 9.59, 6.56], [1.7, 11.99, 6.82], [6.79, 12.0, 9.04], [1.7, 9.6, 8.9], [0.0, 9.6, 11.39], [1.7, 12.0, 11.39], [-0.0, 12.03, 13.73], [1.71, 9.59, 13.86], [-0.0, 9.71, 16.28], [1.73, 11.88, 15.84], [3.39, 14.39, 6.56], [5.09, 2.39, 6.82], [3.39, 2.39, 9.04], [5.09, 14.4, 8.9], [3.4, 0.0, 11.39], [5.09, 2.4, 11.39], [3.39, 2.42, 13.71], [5.09, 0.01, 13.79], [3.39, 0.02, 16.39], [5.05, 2.56, 15.81], [3.39, 4.79, 6.56], [5.09, 7.19, 6.82], [3.39, 7.2, 9.04], [5.09, 4.79, 8.9], [3.4, 4.8, 11.39], [5.09, 7.2, 11.39], [3.39, 7.21, 13.81], [5.07, 4.83, 13.87], [3.38, 4.82, 16.48], [5.13, 7.22, 15.93], [3.39, 9.59, 6.56], [5.09, 11.99, 6.82], [3.39, 12.0, 9.04], [5.09, 9.6, 8.9], [3.4, 9.6, 11.39], [5.09, 12.0, 11.39], [3.39, 12.0, 13.72], [5.07, 9.59, 13.86], [3.38, 9.61, 16.46], [5.05, 11.87, 15.82], [1.4, 3.63, 29.43], [5.39, 3.63, 29.41], [3.4, 2.11, 29.21], [3.4, 5.15, 29.21], [6.79, 1.56, 28.99], [6.78, 12.9, 28.99], [2.0, 0.03, 28.81], [4.79, 0.03, 28.78], [1.73, 5.06, 27.07], [1.73, 2.2, 27.07], [5.06, 5.06, 27.04], [5.06, 2.2, 27.04], [1.71, 0.03, 26.01], [5.08, 0.03, 25.93], [0.02, 3.63, 25.85], [3.38, 3.63, 25.77], [0.03, 13.03, 24.71], [0.03, 1.43, 24.71], [3.36, 13.04, 24.67], [3.36, 1.43, 24.68], [0.25, 3.62, 23.08], [3.16, 3.64, 23.04], [5.1, 2.05, 22.78], [5.09, 5.2, 22.77], [1.71, 1.62, 22.55], [1.71, 12.84, 22.55], [6.56, 0.03, 22.29], [3.63, 0.03, 22.25], [6.76, 4.98, 20.71], [6.76, 2.23, 20.65], [3.43, 5.06, 20.6], [3.43, 2.27, 20.63], [6.78, 0.03, 19.55], [3.42, 0.03, 19.57], [1.69, 3.61, 19.33], [5.1, 3.61, 19.25], [1.7, 13.05, 18.26], [1.71, 1.41, 18.26], [5.09, 13.06, 18.23], [5.09, 1.41, 18.23], [1.4, 10.83, 29.43], [5.39, 10.83, 29.41], [3.4, 9.31, 29.21], [3.4, 12.35, 29.21], [6.79, 8.76, 28.99], [6.78, 5.7, 28.99], [2.0, 7.23, 28.81], [4.79, 7.23, 28.78], [1.73, 12.26, 27.07], [1.73, 9.4, 27.07], [5.06, 12.27, 27.04], [5.06, 9.4, 27.04], [1.71, 7.23, 26.01], [5.08, 7.23, 25.93], [0.02, 10.84, 25.85], [3.38, 10.83, 25.77], [0.03, 5.83, 24.71], [0.03, 8.64, 24.71], [3.36, 5.83, 24.67], [3.36, 8.63, 24.68], [0.25, 10.84, 23.08], [3.16, 10.83, 23.04], [5.1, 9.26, 22.78], [5.1, 12.42, 22.78], [1.72, 8.83, 22.56], [1.72, 5.64, 22.56], [6.56, 7.23, 22.33], [3.64, 7.23, 22.26], [6.76, 12.23, 20.65], [6.75, 9.49, 20.71], [3.43, 12.2, 20.63], [3.43, 9.41, 20.6], [-0.03, 7.23, 19.78], [3.4, 7.23, 19.35], [1.69, 10.85, 19.33], [5.1, 10.85, 19.24], [1.51, 5.81, 18.32], [1.52, 8.64, 18.33], [5.26, 5.82, 18.3], [5.26, 8.64, 18.3]], "largest_force_eV_per_A": 0.015}, "run_times": ["structure search with the learned potential PET-MAD and D3 (140 atoms): 249 s on 16 vCPUs (AMD EPYC).", "r²SCAN+rVV10 relaxation of a slab in our DFT code, 3 runs (60 to 140 atoms): 303 to 12,054 s each on 16 vCPUs (Intel Xeon).", "r²SCAN+rVV10 single point of a slab in our DFT code, 3 runs (60 to 140 atoms): 220 to 4,004 s each on 16 vCPUs (Intel Xeon).", "r²SCAN+rVV10 relaxation of a slab in our DFT code, 2 runs (80 atoms): 275 to 343 s each on 16 vCPUs (Intel Xeon).", "r²SCAN+rVV10 single point of a slab in our DFT code, 2 runs (80 atoms): 148 to 212 s each on 16 vCPUs (Intel Xeon)."]}